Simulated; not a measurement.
{"formula": "MgAs2", "space_group": "I4_122", "property": "Pockels effect", "method": {"name": "r²SCAN perturbation theory for χ⁽²⁾, the Raman tensors, the Born charges and the vibrations at Γ, in a clamped cell at 0 K and at low optical frequency", "program": "The DFT code, with our own scripts for combining those by Veithen, Gonze and Ghosez's formula", "known_error": "In our tests on three crystals whose gaps in r²SCAN are under 1.5 eV, CdSe's r was 0.9 times the measured one, GaAs's 1.4 times, and CuCl's had the wrong sign."}, "notes": ["r is in Voigt's notation, with x, y and z along a, b and c. Symmetry gives the entries that aren't listed, and all change sign in the inverted crystal.", "Each largest value is over all polarisations of the light and directions of the field. The field's sense, which isn't given, is the one that makes r positive, and its parts' signs follow that.", "A field E changes the refractive index n by −n³rE/2.", "The remaining notes are on the crystal's structure and ground state.", "The gap in r²SCAN is typically 20 to 30% too narrow, by our tests."], "caution": "The crystal's structure or ground state is in some doubt; see the notes after the results.", "structure": {"cell": {"a": 7.945, "c": 4.602}, "sites": [["Mg", "4a", 0, 0, 0], ["As", "8f", 0.4432, 0.25, 0.125]], "relaxed_in": "r²SCAN", "starting_structure": "a calculated one from the Alexandria database"}, "values": {"largest_r_pm_per_V": 0.43, "largest_n3r_pm_per_V": 12.4, "largest_n3r_over_the_permittivity_along_the_field_pm_per_V": 1.0, "of_the_largest_r": {"light_polarised": "at θ = 45° from z, at any φ", "field": "at θ = 90° from z and at the light's φ plus 90°", "electrons_part_pm_per_V": 0.0, "ions_part_pm_per_V": 0.43, "clamped_permittivity_along_the_field": 12.4, "vibrations_that_give_most": [{"frequency_cm-1": 228, "part_pm_per_V": 1.0, "kinetic_energy": "68% on As and 32% on Mg"}, {"frequency_cm-1": 280, "part_pm_per_V": -0.49, "kinetic_energy": "62% on Mg and 38% on As"}]}, "r_pm_per_V": {"r41": -0.43}, "electrons_parts_pm_per_V": {"r41": 0.0}, "ions_parts_pm_per_V": {"r41": -0.43}, "refractive_indices_for_light_polarised": {"across c": 3.012, "along c": 3.14}}, "ground_state": {"method": "r²SCAN", "program": "dft", "energy_above_hull_meV_per_atom": 46, "magnetic_order": "none"}, "notes_on_the_results": {"notes": ["The electrons' response keeps r²SCAN's own gap, which is about 1.7 eV on its k-mesh, though a mesh can miss the band edges. The cell is clamped, as above its acoustic resonances, so the part that a piezoelectric strain adds is left out.", "The product n³r is largest for about the same light and field as r.", "The ratio of n³r to the clamped permittivity along the field is largest for about the same light and field as r.", "The remaining notes are on the crystal's structure and ground state.", "Only estimates put some other structures of this formula higher, so one may still be lower. They rest on stored DFT results in the DFT code's r²SCAN+rVV10, shifted by a fit to the scale of the DFT code's r²SCAN. Only the shift depends on structures that a learned potential relaxed."]}, "run_times": {"this_property": ["r²SCAN DFPT Raman tensors and χ⁽²⁾ with their ground state (6 atoms, 5×5×5 k-mesh, 12×12×12 k-mesh for the density and further k-points of its own for the field's response): 2.6 min on 16 vCPUs (AMD EPYC).", "r²SCAN DFPT Γ-point phonons, permittivity and Born charges with their ground state (6 atoms, 160 k-points, 640-point k-mesh for the density and further k-points of its own for the field's response): 35 s on 16 vCPUs (AMD EPYC).", "Together these used 50 vCPU-minutes."]}}